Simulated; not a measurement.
{"formula": "Ra2Cr2OSe2F2", "space_group": "I4/mmm", "property": "magnetic ground state among collinear orders", "method": {"name": "r²SCAN", "program": "dft", "known_error": "On oxides and halides that come out as metals without a U in our tests, it told rightly whether a magnet has a net moment or is an antiferromagnet in 25 of 44, and gave moments to 32 of 38 that have no magnetic order."}, "notes": ["The moments are spins alone, and a site's is that within a sphere whose radius is about 0.4 of its atom's shortest bond.", "The values with spin–orbit coupling rest on a further run, with no atom moved and the spins started along c. All the others leave it out.", "Nearly all the compounds of Ra from which the hull is built are copies of like elements' compounds, so a missing competing phase is likelier than usual.", "Plain r²SCAN's moments in the antiferromagnetic metals that we tested were about right where the measured ones are large, but 1 to 2 μB too high where those are about 2 μB or less. Plain r²SCAN also gives moments, small or large, to many metals that have no magnetic order.", "Without a U, r²SCAN can turn an insulating oxide or halide with moments into a metal.", "r²SCAN puts the magnetic metals Cr, Fe and Co too low in energy beside many of their compounds, so this crystal's energy above the hull may be too high."], "caution": "Some of these results are doubtful; see the notes after them.", "structure": {"cell": {"a": 4.214, "c": 20.708}, "sites": [["Ra", "4e", 0, 0, 0.1685], ["Cr", "4c", 0, 0.5, 0], ["O", "2a", 0, 0, 0], ["Se", "4e", 0, 0, 0.4136], ["F", "4d", 0, 0.5, 0.25]], "relaxed_in": "r²SCAN", "starting_structure": "a guess, made by putting other elements into a known structure and scaling its cell"}, "values": {"magnetic_order": "antiferromagnetic", "kind_of_order_is_decided_in_this_method": true, "net_moment_μB_per_formula_unit": 0.0, "site_moments_μB": {"Cr": [3.06, -3.06]}, "with_spin_orbit": {"sizes_of_spin_moments_μB": {"Cr": 3.06}}, "without_it_on_the_same_k_points": {"sizes_of_spin_moments_μB": {"Cr": 3.07}}, "list_of_orders": [{"order": "the ground state's order (spins opposed in all of the Cr–Cr pairs at 3.02 Å, none at 4.27 Å and all at 10.15 Å)", "energy_meV_per_magnetic_atom": -122}, {"order": "spins opposed in all of the Cr–Cr pairs at 3.02 Å, none at 4.27 Å and none at 10.15 Å", "energy_meV_per_magnetic_atom": -122}, {"order": "spins opposed in half of the Cr–Cr pairs at 3.02 Å, half at 4.27 Å and half at 10.15 Å", "energy_meV_per_magnetic_atom": -71}, {"order": "spins opposed in half of the Cr–Cr pairs at 3.02 Å, all at 4.27 Å and all at 10.15 Å", "energy_meV_per_magnetic_atom": -36}, {"order": "parallel spins", "energy_meV_per_magnetic_atom": 0}]}, "ground_state": {"method": "r²SCAN", "program": "dft", "energy_above_hull_meV_per_atom": 67}, "notes_on_the_results": {"notes": ["By their coarse meshes of k-points, the list's energies can be several meV off.", "Spins are opposed in all of the Cr–Cr pairs at 2.98 Å and in none at 4.21 Å. The spins form alternating (101) layers, 2.1 Å apart. The pairs that O bridges at over 140° are Cr–O–Cr at 4.21 Å (180°), all parallel.", "This is the lowest state found from eight collinear starts. The list's distances and energies, per Cr, are from rougher runs with fewer k-points, on the structure relaxed from parallel spins. With the two compared states relaxed and with the full k-points, this state lies 133 meV per Cr below parallel spins. The list leaves out further states, from −47 up."]}}